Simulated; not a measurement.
{"formula": "LiHf2VF11", "space_group": "C2/m", "property": "refractive index and optical absorption", "method": {"name": "r²SCAN+U by independent particles, moved to HSE06's gap, without excitons, local fields, phonons or spin–orbit coupling", "program": "dft", "known_error": "We have no test on magnets, and in our tests on 54 other crystals with direct gaps over 1.2 eV, it missed the refractive index measured below the gap by 3% on average."}, "notes": ["In a magnet one shift for all transitions is crude, and those within an ion's own shell, which colour many such crystals, are missing.", "The onsets share the error of HSE06's gap. In our tests on 44 magnetic insulators of 3d metals, HSE06 missed the measured gap, mostly an edge of absorption, by 0.7 eV on average, and was usually too wide.", "The remaining notes are on the crystal's structure and ground state.", "In our tests on five chlorides and bromides, the gap in r²SCAN with a U was up to 1.5 eV too narrow. We have tested no fluoride, whose gap may be several eV too narrow.", "r²SCAN+U can choose the wrong magnetic order, or give one to a crystal that really has none."], "values": {"refractive_index_at_long_wavelengths": 1.51, "electronic_permittivity": 2.29, "refractive_index_at_589_nm": 1.53, "refractive_index_at_589_nm_by_polarisation": {"along c": 1.5, "along b": 1.53, "perpendicular to the bc plane": 1.56}, "birefringence_at_long_wavelengths": 0.045, "birefringence_at_589_nm": 0.056, "abbe_number": 41, "onset_of_direct_absorption_at_1_per_μm_eV": 3.87, "onset_above_band_gap_eV": 0.0, "onset_of_direct_absorption_at_10_per_μm_eV": 4.33, "direct_absorption_at_589_nm_per_μm": 0, "efficiency_of_an_ideal_solar_cell_0.5_μm_thick_by_direct_absorption_percent": 0.1}, "structure": {"cell": {"a": 8.874, "b": 6.64, "c": 7.778, "beta": 116.84}, "sites": [["Li", "2a", 0, 0, 0], ["Hf", "4i", 0.4886, 0, 0.2256], ["V", "2c", 0, 0, 0.5], ["F", "2d", 0, 0.5, 0.5], ["F", "4g", 0, 0.3255, 0], ["F", "4i", 0.2396, 0, 0.0985], ["F", "4i", 0.2594, 0, 0.6438], ["F", "8j", -0.0038, 0.2052, 0.2972]], "relaxed_in": "r²SCAN+U (U = 1 eV on V)", "starting_structure": "a guess, made by putting other elements into another crystal's structure, and relaxing or resizing it with learned potentials"}, "ground_state": {"method": "r²SCAN+U", "program": "dft", "energy_above_hull_meV_per_atom": 1, "magnetic_order": "antiferromagnetic"}, "notes_on_the_results": {"notes": ["Every transition is moved up by 1.10 eV, which makes the least direct gap 3.87 eV, as in HSE06. That is also its band gap.", "The transition across r²SCAN+U's least direct gap is weak: its Kane energy 2|p|²/m is 0.08 eV, as a mean over polarisations. No transition at that point up to 3.0 eV higher has a mean Kane energy of 1 eV.", "Some polarisation reaches 1 per μm at 3.87 eV, and at 4.30 eV all of them do, a spread of 0.43 eV. The first polarisation lies perpendicular to the bc plane and the last at 14° from c, 73° apart. In between, the strongest absorption falls back to 0.00 per μm, at 4.21 eV.", "Up to 11 eV, the mean ε₂, smoothed by 0.1 eV, has peaks of 0.88 at 4.4 eV, 0.14 at 5.2 eV and 2.8 at 10.2 eV."]}, "run_times": {"this_property": ["HSE06 single point with band energies (30 atoms, 30 k-points, bands at 7 k-points, spin-polarised): 71 s on 32 vCPUs (AMD EPYC).", "r²SCAN+U single point with independent-particle optics (30 atoms, 120 k-points, 60-point k-mesh for the optics, 264 bands, k·p interpolation between the k-points, spin-polarised): 2.6 min on 16 vCPUs (Intel Xeon).", "r²SCAN+U single point with independent-particle optics (30 atoms, 120 k-points, 1 k-point for the optics, 77 empty bands, spin-polarised): 52 s on 16 vCPUs (Intel Xeon).", "Together these used 93 vCPU-minutes."]}}